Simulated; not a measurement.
{"formula": "Ba2CrS4", "space_group": "Pnma", "property": "band gap and magnetic moments under pressure", "method": {"name": "r²SCAN+rVV10, from cells of slightly less and more volume with the shape and atoms relaxed, at 0 K", "program": "dft", "known_error": "In our tests of r²SCAN on nine mostly stiff crystals without moments, the gap's dE/d ln V was on average 1.0 eV from the measured one and its dE/dP 7 meV per GPa, though a soft crystal's error per GPa can be many times that, and those tests say nothing of a magnet's slopes."}, "notes": ["The remaining notes are on the crystal's structure and ground state.", "Without a U, the gap in r²SCAN+rVV10 of a compound with moments on an open d shell can be several times too narrow.", "r²SCAN+rVV10 can choose the wrong magnetic order, or give one to a crystal that really has none."], "caution": "Some of these results are doubtful; see the notes after them.", "values": {"gap_slope_with_pressure_meV_per_GPa": -51.5, "gap_slope_with_log_volume_eV": 2.09, "least_direct_gap_slope_with_log_volume_eV": null, "log_moment_slope_with_log_volume": 0.18, "hydrostatic_bulk_modulus_GPa": 40.6}, "structure": {"cell": {"a": 9.053, "b": 6.699, "c": 12.032}, "sites": [["Ba", "4c", 0.0248, 0.25, 0.1696], ["Ba", "4c", 0.3641, 0.25, 0.9067], ["Cr", "4c", 0.2694, 0.25, 0.5736], ["S", "4c", 0.0074, 0.25, 0.8994], ["S", "4c", 0.1931, 0.25, 0.4026], ["S", "8d", 0.1679, 0.5074, 0.6469]], "relaxed_in": "r²SCAN+rVV10", "starting_structure": "a calculated one from the Alexandria database"}, "ground_state": {"method": "r²SCAN+rVV10", "program": "dft", "energy_above_hull_meV_per_atom": 25, "band_gap_eV": 0.47, "magnetic_order": "ferromagnetic", "kind_of_order_is_decided_in_this_method": false}, "notes_on_the_results": {"notes": ["With 2% less and more volume (steps of 0.02 in ln V), and the shape and atoms relaxed, in the same magnetic order, the pressure changes by +0.86 and −0.76 GPa, which is a bulk modulus of 40.6 GPa. Each 1% of volume changes a by 0.17%, b by 0.34% and c by 0.49%.", "The r²SCAN+rVV10 gap changes by −42 meV when squeezed and by +41 meV when stretched, so dE/d ln V is 2.09 eV and dE/dP is −51.5 meV per GPa.", "The least direct gap changes by −40 meV when squeezed and by +25 meV when stretched. Those make no single slope. The squeezed side alone gives a dE/d ln V of 1.99 eV and the stretched side 1.24, and neither counts as a result.", "The integral of the spin density's size, which is 0.36 μB per atom, changes by −0.35% when squeezed and by +0.35% when stretched, so d ln m/d ln V is 0.18. The net moment doesn't change.", "The remaining notes are on the crystal's structure and ground state.", "The magnetic order is undecided, since the lowest states are too close to rank with confidence.", "The gap depends on the order: in r²SCAN+rVV10 and on the same k-points, another state, with opposed spins and no net moment, has a gap that is 0.18 eV wider."]}, "run_times": {"this_property": ["r²SCAN+rVV10 relaxation in a fixed cell, 6 runs (28 atoms, 48 k-points, spin-polarised): from 27 s (1 step) to 69 s (5 steps) on 16 vCPUs (AMD EPYC), summing to 5.1 min.", "r²SCAN+rVV10 single point with band energies, 3 runs (28 atoms, 48 k-points, bands at 33 k-points, spin-polarised): 36 to 44 s each on 16 vCPUs (AMD EPYC), summing to 2.0 min.", "Together these used 1.9 vCPU-hours."]}}